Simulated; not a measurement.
{"formula": "C9H10N4O2", "space_group": "P-1", "property": "Bader charges", "method": {"name": "r²SCAN+rVV10, with Bader's analysis of the density", "program": "our DFT code", "known_error": "In our tests on over 100 crystals, our DFT code's and VASP's mean charges of an element differed by 0.01 e in the median, and by about 0.3 e at most, in perchlorates, where our DFT code's match a calculation with all the electrons."}, "notes": ["Sites are numbered by element in the order of the structure's list, and are given only where an element's atoms differ by 0.05 e or more.", "A Bader charge is not an oxidation state: in a salt it's usually smaller, and in an alloy it also counts how the atoms share the space.", "Our own script averages the atoms' charges, and gives any maximum of the density on a bond between two like atoms of a non-metal or metalloid to those atoms.", "The remaining notes are on the crystal's structure and ground state.", "In a crystal of molecules, the gap in r²SCAN+rVV10 was typically 35 to 45% narrower than by G₀W₀ in our tests."], "values": {"mean_charges_e": {"C": 0.4, "H": 0.1, "O": -0.5, "N": -0.88}, "charges_of_unlike_sites_e": {"C1": 0.12, "C2": 0.93, "C3": 1.15, "C4": 0.66, "C5": 0.04, "C6": 0.04, "C7": 0.29, "C8": -0.03, "C9": 0.36, "H1": 0.02, "H2": 0.02, "H3": 0.04, "H4": 0.14, "H5": 0.05, "H6": 0.17, "H7": 0.04, "H8": 0.0, "H9": 0.01, "H10": 0.49, "N1": -1.27, "N2": -1.28, "N3": 0.32, "N4": -1.3}, "mean_basin_volumes_Å3": {"C": 8.8, "H": 6.0, "O": 16.6, "N": 13.8}}, "structure": {"cell": {"a": 4.463, "b": 10.051, "c": 11.313, "alpha": 107.52, "beta": 100.91, "gamma": 100.73}, "sites": [["C", "2i", 0.0085, 0.3523, 0.1229], ["C", "2i", 0.1191, 0.3563, 0.0148], ["C", "2i", 0.1631, 0.464, 0.2456], ["C", "2i", 0.1809, 0.6404, 0.66], ["C", "2i", 0.1934, 0.1974, 0.6282], ["C", "2i", 0.2448, 0.7569, 0.8866], ["C", "2i", 0.3414, 0.7517, 0.776], ["C", "2i", 0.3551, 0.1074, 0.6931], ["C", "2i", 0.4273, 0.318, 0.6137], ["H", "2i", 0.0358, 0.2429, 0.6825], ["H", "2i", 0.0468, 0.1295, 0.532], ["H", "2i", 0.182, 0.0271, 0.7091], ["H", "2i", 0.2551, 0.6351, 0.5732], ["H", "2i", 0.3105, 0.3684, 0.5515], ["H", "2i", 0.3635, 0.8435, 0.977], ["H", "2i", 0.398, 0.7249, 0.4309], ["H", "2i", 0.5173, 0.1749, 0.7863], ["H", "2i", 0.4932, 0.0516, 0.6343], ["H", "2i", 0.495, 0.5765, 0.1849], ["O", "2i", 0.2643, 0.0388, 0.1193], ["O", "2i", 0.2985, 0.1585, 0.3184], ["N", "2i", 0.0641, 0.463, 0.3511], ["N", "2i", 0.2236, 0.3673, 0.931], ["N", "2i", 0.391, 0.1411, 0.2201], ["N", "2i", 0.4085, 0.5713, 0.2609]], "relaxed_in": "r²SCAN+rVV10", "starting_structure": "a measured one from the Crystallography Open Database"}, "ground_state": {"method": "r²SCAN+rVV10", "program": "our DFT code", "energy_above_hull_meV_per_atom": 335, "magnetic_order": "none"}, "run_times": {"this_property": ["Our DFT code, r²SCAN+rVV10 single point with Bader charges (50 atoms, 108 k-points): 35 s on 16 vCPUs (Intel Xeon)."]}}